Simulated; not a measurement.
{"what": "Modifying a surface, as before an etch: added HF, on AlN(10-10), with one OH on each top Al and one H on each top N", "coverage": "4 HF molecules in the cell, which is 4.3 per nm², or 2/3 for each (1×1) cell of the unreconstructed face", "series": "The coverage changes, through 1, 2, 4, 6 and 8 in the cell.", "method": "Plane-wave PAW DFT in our DFT code, with a smooth cutoff centred on 570 eV, a Γ-centred 2×2 mesh, a dipole correction, and Gaussian smearing of 0.02 eV, extrapolated to zero. Slabs and gases were relaxed in r²SCAN+rVV10. RPBE, rev-vdW-DF2 and HSE06 are single points on the r²SCAN+rVV10 structures and lattice, and of those only rev-vdW-DF2 has dispersion. The cell keeps the untreated lattice, so a modified layer can be strained. Energies have no zero-point, thermal or spin–orbit terms, and none is a barrier. Each slab's energy had a search for lower electronic states, spin-polarised ones included (a lighter one in HSE06). Each gas is the lowest of a few shapes, in each functional's own lowest spin, which needn't be the measured ground state.", "starting_surface": "Al₄₈H₂₄N₄₈O₁₂, over 92.6 Å². The slab was cut from the bulk crystal, with 4 bilayers and the same ending on its back. That and the lowest 2 bilayers are held. The best arrangements from annealing with the learned potential PET-MAD-S were at most 0.01 eV lower in DFT.", "search": "Basin hopping with short anneals, on the learned potentials PET-MAD-XS and PET-MAD-S (1.6), which have no spin, tried 8,036 structures, with the added atoms on the surface, in its bonds and beneath it. From the lowest, 200 more were tried on another learned potential. The lowest structures at a neighbouring coverage (after a further search) and with other added elements were also tried here, first on a learned potential. The surface's own atoms could move, but none was added or lost. A structure didn't count if a molecule had come off (but for a hydride that hydrogen bonds hold), if two like added atoms had bonded, if one lay among the held atoms, or if it stood over 6 Å above the starting top. DFT calculated 20 of them and relaxed 14, with PET-MAD-S choosing the optimiser's steps. The lowest in this cell needn't be the real surface's form, nor one that it can reach.", "known_errors": "This surface's values haven't been checked against measurements. On elemental metals, r²SCAN+rVV10 overbound 14 measured adatoms by a mean 12% of their bonds (0.41 eV), and RPBE erred by 5%. Against nine measured enthalpies of reactions among main-group gases, the bare electronic energies were off by a mean 2% (0.16 eV) in r²SCAN+rVV10, 8% in RPBE, 5% in rev-vdW-DF2 and 2% in HSE06. Against four of tungsten's fluorides, which also lack spin–orbit coupling, r²SCAN+rVV10 overbound by a mean 7% (0.9 eV). Removal energies haven't been checked against measurements, and aren't etch rates. They can jump by several eV between coverages, with how well the hole heals. Of about 1,600 whose remaining atoms another calculation also reached, a fifth were over 10% lower with the rest in its lowest known form. RPBE's removal energies can be far below the others'. In one test each on Si, TiN and HfO₂, relaxing the slabs in RPBE at its own volume raised them by 1, 5 and 19% (up to 0.65 eV), which closed under a fifth of that difference. A second search, twice as hard and from another seed, ended over 0.05 eV a cell above or below the first in 3 of 78 plain overlayers, and in 33 of 76 rebuilt layers. Those 33 differed by a median 3% of the mean reaction energy (0.04 eV), and four by over 10%. On the same structures and one k-point, VASP differed from our DFT code by a mean 0.7% in both 173 reaction energies (0.01 eV) and 100 removal energies (0.03 eV). Lower structures can still have been missed. A rebuilt layer's shift of levels depends on the structure that its search ended in, which all the methods share. In 76 such layers a second search moved it by a mean 22% (0.24 eV) in r²SCAN+rVV10, and by up to 2 eV, with a change of sign. It moved 78 plain overlayers' shifts by a mean 4%, and seven of those by 0.05 to 0.5 eV.", "lowest_structure_in_r²SCAN+rVV10": "Back bonds broken in the cell: 14 (14 of them to the starting surface's bridging OH, NHₓ or F). Added atoms that lie beneath a neighbour, other than H on N, O or a halogen: 0. Still whole: 0 of the 4 HF. Formed, and still on the surface: 4 NH₃ (2 bonded to an atom of the surface).", "reaction_energies_eV (negative is downhill)": [{"reaction": "HF(g) → HF(surface, split or whole)", "methods_on_its_sign": "they agree", "mean_from_2_to_4_in_the_cell": {"r²SCAN+rVV10": -2.04, "RPBE": -1.53, "rev-vdW-DF2": -1.86, "HSE06": -1.77}}], "taking_off_an_atom": {"about": "The energy to take one atom of the surface into the gas, alone or with ligands from within 5 Å. PET-MAD-S ranked up to 12 unlike atoms that have enough within that reach, mostly with only their own and the nearest others, and DFT relaxed what the easiest of those left behind. That had no further search, so each value is an upper bound on its reaction's energy in this cell. A lone atom was taken from a modified site. Bonds and moves are net changes, since a like atom can drop into the hole. Only these products were tried.", "from_this_surface": [{"leaves_as": "AlF₃(g)", "its_unpaired_electrons_in_r²SCAN+rVV10": 0, "energy_eV": {"RPBE": 2.65, "rev-vdW-DF2": 3.85, "HSE06": 3.63}, "methods_on_the_sign": "they agree", "bonds_cut": {"Al–O": 1, "Al–N": 2, "Al–F": 3}, "its_ligands": "It had 2 of its 3 ligands, and took 1 from other atoms.", "atoms_tried": 8, "largest_move_of_the_rest_Å": 3.69}, {"leaves_as": "NH₃(g)", "its_unpaired_electrons_in_r²SCAN+rVV10": 0, "energy_eV": {"RPBE": 0.22, "rev-vdW-DF2": 0.56, "HSE06": 0.41}, "methods_on_the_sign": "they agree", "its_ligands": "It had 3 of its 3 ligands already.", "atoms_tried": 6, "largest_move_of_the_rest_Å": 0.45}]}, "the_modified_layer": {"about": "All in r²SCAN+rVV10, as means over each group. For the surface's own atoms, two numbers are the values before and after the modification. Bonds are judged by distance. A back bond joins two of the starting surface's atoms, other than H and terminal groups, and counts as broken once it's 25% longer or another atom has gone into it. ICOHP (more negative for a stronger covalent bond, and not a bond energy) and the bond order ICOBI come from our DFT code's own, still provisional projection, and compare only between bonds of the same elements. Bader's charges are left out where their basins are in doubt. Löwdin's depend on the projection, and show only trends. The starting surface already has atoms like the added ones, so which count as added, here and in the structure, goes only by matching their places, and differs from the net change. That also counts any contact that has only slipped across our limit for a bond, with hardly a move.", "added_atoms": [{"atoms": "2 F, bonded to 1 Al", "height_over_those_Å": 1.54, "Bader_charge_e": -0.9, "Löwdin_charge_e": -0.54, "F–Al": {"length_Å": 1.701, "ICOHP_eV": -7.13, "ICOBI": 0.55}}, {"atoms": "2 F, bonded to 2 Al", "height_over_those_Å": 1.06, "Bader_charge_e": -0.91, "Löwdin_charge_e": -0.52, "F–Al": {"length_Å": 1.936, "range_Å": [1.85, 2.06], "ICOHP_eV": -4.18, "ICOBI": 0.3}}, {"atoms": "4 H, bonded to 1 N", "height_over_those_Å": 0.45, "Bader_charge_e": 0.4, "Löwdin_charge_e": 0.32, "H–N": {"length_Å": 1.025, "ICOHP_eV": -8.8, "ICOBI": 0.85}}], "net_change_in_the_count_of_H_atoms, by_their_bonds_to_atoms_other_than_H": {"H on N": 10, "H on O": -6}, "lowest_and_highest_added_atom_over_the_starting_top_Å": [-0.88, 1.99], "mean_distance_to_the_nearest_like_added_atom_Å": {"H": 3.03, "F": 3.01}, "the_surface's_atoms": [{"atoms": "2 Al, bonded to 1 F of the added atoms", "rise_Å": 0.06, "Bader_charge_e": [2.52, 2.54], "change_of_Löwdin_charge_e": 0.02, "back_bonds_an_atom": {"before": 3.0, "kept": 2.5, "broken": 0.5}, "kept_back_bonds": {"to": "N", "length_Å": [1.892, 1.908], "ICOHP_eV": [-5.43, -5.63], "ICOBI": [0.58, 0.615]}}, {"atoms": "2 Al, bonded to 2 F of the added atoms", "rise_Å": 0.21, "Bader_charge_e": [2.52, 2.57], "change_of_Löwdin_charge_e": 0.07, "back_bonds_an_atom": {"before": 3.0, "kept": 2.5, "broken": 0.5}, "kept_back_bonds": {"to": "N", "length_Å": [1.892, 2.017], "ICOHP_eV": [-5.43, -4.56], "ICOBI": [0.58, 0.483]}}, {"atoms": "2 lifted N, bonded to 1 H of the added atoms", "rise_Å": 2.41, "Bader_charge_e": [-2.09, -1.29], "change_of_Löwdin_charge_e": 0.21, "back_bonds_an_atom": {"before": 3.0, "kept": 0.5, "broken": 2.5}, "kept_back_bonds": {"to": "Al", "length_Å": [1.897, 1.909], "ICOHP_eV": [-5.42, -5.27], "ICOBI": [0.558, 0.549]}}, {"atoms": "1 lifted N, bonded to 2 H of the added atoms", "rise_Å": 3.23, "Bader_charge_e": [-2.09, -1.12], "change_of_Löwdin_charge_e": 0.2, "back_bonds_an_atom": {"before": 3.0, "kept": 0.0, "broken": 3.0}}], "broken_back_bonds_in_the_cell": 14, "held_by_hydrogen_bonds_alone": {"NH₃": 2}}, "levels_eV": {"about": "The edges are the highest filled and lowest empty levels on the mesh, from the vacuum over the top face. The whole slab's are often states of its untreated back, so the upper half's take only levels with a third or more of their weight above about the starting slab's middle, and can jump by 1 eV or more as a level crosses that share. They are a thin slab's, which may be surface states, and aren't the bulk's ionisation energy or electron affinity.", "edges": {"r²SCAN+rVV10": {"before": {"whole_slab": [-6.93, -1.84], "upper_half": [-6.93, -1.84]}, "after": {"whole_slab": [-5.22, -0.91], "upper_half": [-5.22, -0.91]}}, "HSE06": {"before": {"whole_slab": [-7.52, -1.68], "upper_half": [-7.52, -1.68]}, "after": {"whole_slab": [-5.9, -0.82], "upper_half": [-5.9, -0.82]}}}, "rise_of_the_vacuum_level_over_the_held_atoms'_potential": {"RPBE": -1.25, "rev-vdW-DF2": -1.22}}, "other_structures": {"others_that_r²SCAN+rVV10_relaxed_to_within_0.01_to_0.2_eV_a_cell": 2, "some_with_other_sites_or_bonds (which needn't be the next lowest)": [{"r²SCAN+rVV10_energy_above_this_one_eV_a_cell": 0.25, "added_atoms": "4 H bonded to 1 N; 3 F bonded to 2 Al; 1 F bonded to 1 Al. Broken bonds of the surface's own: 13."}]}, "structure": {"about": "Relaxed in r²SCAN+rVV10, in Cartesian Å, and without its 90 deepest atoms.", "cell": [[10.556, 0.0, 0.0], [-4.685, 8.773, 0.0], [0.0, 0.0, 33.0]], "added": ["H 0.39 5.15 17.32", "H 5.10 2.39 17.05", "H -0.25 5.61 15.88", "H -0.63 2.05 15.18", "F 2.78 3.65 14.77", "F 0.88 8.52 14.74", "F 4.07 5.75 14.46", "F 6.51 7.23 14.44"], "others": ["N 0.46 5.02 16.31", "N 5.10 2.34 16.04", "H 1.37 5.38 16.03", "H -2.16 7.21 15.79", "H 5.15 1.36 15.78", "H 6.11 5.33 15.77", "H 4.20 2.69 15.72", "H 0.37 3.39 15.54", "H 7.49 1.57 15.50", "H 8.45 0.29 15.24", "H -0.65 7.44 15.22", "H 1.05 1.92 15.18", "H 6.10 3.82 15.16", "N -1.55 7.04 15.00", "H 7.43 4.80 15.00", "N 6.41 4.78 14.96", "N 0.27 2.53 14.95", "N 8.27 1.24 14.94", "Al 5.62 5.95 13.44", "Al -2.30 7.34 13.36", "Al 3.03 4.52 13.32", "Al 8.02 1.45 13.14", "Al 5.26 0.00 13.10", "Al 0.23 2.94 13.08", "O -0.67 4.51 12.91", "O 2.02 6.02 12.90", "O 4.44 1.62 12.90", "O 1.68 0.23 12.89", "O 7.18 3.04 12.87", "O 4.75 7.52 12.78", "N 7.31 6.04 12.31", "N -0.55 7.52 12.31", "N 4.63 4.58 12.30", "N 1.89 3.18 12.29", "N -0.87 1.67 12.26", "N 6.91 0.20 12.24", "Al 0.35 5.87 12.23", "Al 2.75 1.52 12.21", "Al 5.48 2.95 12.20", "Al 8.19 4.41 12.20", "Al 0.01 0.00 12.20", "Al 3.10 7.31 12.19"]}, "run_times": ["r²SCAN+rVV10 relaxation of the starting surface in our DFT code, with other functionals' single points (132 atoms): 352 s on 16 vCPUs (AMD EPYC).", "r²SCAN+rVV10 relaxations of a gas in our DFT code, with other functionals' single points, 3 runs (2 to 4 atoms): 56 to 1,851 s each on 8 vCPUs (AMD EPYC).", "r²SCAN+rVV10 relaxations with the treatment undone, in our DFT code (132 atoms): 899 s on 16 vCPUs (AMD EPYC 9755).", "HSE06 single points in our DFT code, from r²SCAN+rVV10's states, 2 runs (132 to 140 atoms): 659 to 2,399 s each on 32 vCPUs (AMD EPYC 9755, Intel Xeon).", "basin hopping on the learned potentials PET-MAD-XS and PET-MAD-S (1.6), 3 runs (140 atoms): 2,796 to 3,622 s each on 16 vCPUs (AMD EPYC, Intel Xeon).", "random changes to structures, with no calculation: 9 s on 4 vCPUs (Intel Xeon).", "relaxations with a learned potential, and not DFT, 5 runs (140 atoms): 1 to 41 s each on one shared H100.", "r²SCAN+rVV10 relaxations of a coverage's candidates in our DFT code, with other functionals' single points (140 atoms): 2,049 s on 16 vCPUs (Intel Xeon).", "r²SCAN+rVV10 relaxations of the surfaces that products leave behind, in our DFT code, with other functionals' single points (136 atoms): 816 s on 16 vCPUs (AMD EPYC)."]}